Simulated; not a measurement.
{"formula": "Ba2DySbO6", "space_group": "Fm-3m", "property": "band gap under pressure", "method": {"name": "r²SCAN, from cells of slightly less and more volume with the shape and atoms relaxed, at 0 K", "program": "our DFT code", "known_error": "In our tests of r²SCAN on nine mostly stiff crystals without moments, the gap's dE/d ln V was on average 1.0 eV from the measured one and its dE/dP 7 meV per GPa, though a soft crystal's error per GPa can be many times that; none of those tests used our PAW files with 4f in the core."}, "notes": ["With 4f held in the core, the band edges are those of the other electrons, and the real crystal may have a 4f level between them.", "The slopes leave out spin–orbit coupling, which can change them.", "The remaining notes are on the crystal's structure and ground state.", "Dy is calculated as trivalent, with its 4f electrons held in the core, so their moment and levels are left out. Its PAW file is pslibrary's, regenerated with an added f projector that was set by agreement with VASP.", "The gap in r²SCAN is usually too narrow, but the 4f levels that are left out, above all Pr's and Tb's, can really lie inside a wide gap, and make the real one narrower still.", "The ground state's values with spin–orbit coupling are our DFT code's without it, plus the changes that VASP finds in r²SCAN, since our DFT code can't add it with our PAW files that hold 4f electrons in the core."], "structure": {"cell": {"a": 8.434}, "sites": [["Ba", "8c", 0.25, 0.25, 0.25], ["Dy", "4a", 0, 0, 0], ["Sb", "4b", 0.5, 0.5, 0.5], ["O", "24e", 0.2639, 0, 0]], "relaxed_in": "r²SCAN", "starting_structure": "a measured one from the Crystallography Open Database"}, "values": {"gap_slope_with_pressure_meV_per_GPa": 80.4, "gap_slope_with_log_volume_eV": -11.8, "least_direct_gap_slope_with_log_volume_eV": -11.8, "hydrostatic_bulk_modulus_GPa": 147}, "ground_state": {"method": "r²SCAN", "program": "our DFT code", "energy_above_hull_meV_per_atom": 0, "band_gap_eV": 4.67, "band_gap_with_spin_orbit_eV": 4.67, "magnetic_order_without_4f_moments": "none"}, "notes_on_the_results": {"notes": ["With 2% less and more volume (steps of 0.02 in ln V), and the shape and atoms relaxed, the pressure changes by +3.07 and −2.80 GPa, which is a bulk modulus of 147 GPa.", "The r²SCAN gap changes by +240 meV when squeezed and by −232 meV when stretched, so dE/d ln V is −11.80 eV and dE/dP is 80.4 meV per GPa.", "The gap stays direct, so the least direct gap has nearly the same slope."]}, "run_times": {"this_property": ["Our DFT code, r²SCAN relaxation in a fixed cell, 3 runs (10 atoms, 7×7×7 k-mesh): from 12 s (1 step) to 18 s (3 steps) on 4 vCPUs (AMD EPYC), summing to 46 s.", "Our DFT code, r²SCAN single point with band energies, 3 runs (10 atoms, 4×4×4 k-mesh, bands at 22 k-points): 10 to 11 s each on 4 vCPUs (AMD EPYC), summing to 32 s.", "Together these used 5.2 vCPU-minutes."]}}